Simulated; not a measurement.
{"formula": "C16H22STi", "space_group": "P-1", "property": "Bader charges", "method": {"name": "r²SCAN+rVV10, with Bader's analysis of the density", "program": "our DFT code", "known_error": "In our tests on over 100 crystals, our DFT code's and VASP's mean charges of an element differed by 0.01 e in the median, and by about 0.3 e at most, in perchlorates, where our DFT code's match a calculation with all the electrons."}, "notes": ["Sites are numbered by element in the order of the structure's list, and are given only where an element's atoms differ by 0.05 e or more.", "A Bader charge is not an oxidation state: in a salt it's usually smaller, and in an alloy it also counts how the atoms share the space.", "Our own script averages the atoms' charges, and gives any maximum of the density on a bond between two like atoms of a non-metal or metalloid to those atoms.", "The remaining notes are on the crystal's structure and ground state.", "In a crystal of molecules, the gap in r²SCAN+rVV10 was typically 35 to 45% narrower than by G₀W₀ in our tests."], "structure": {"cell": {"a": 6.828, "b": 7.736, "c": 14.864, "alpha": 75.09, "beta": 80.21, "gamma": 81}, "sites": [["Ti", "2i", 0.174, 0.2705, 0.1729], ["C", "2i", 0.1243, 0.2612, 0.0199], ["C", "2i", 0.1359, 0.0816, 0.075], ["C", "2i", 0.195, 0.633, 0.6854], ["C", "2i", 0.1886, 0.9618, 0.5976], ["C", "2i", 0.198, 0.7662, 0.6005], ["C", "2i", 0.2268, 0.4491, 0.6839], ["C", "2i", 0.2236, 0.713, 0.5161], ["C", "2i", 0.2402, 0.303, 0.7719], ["C", "2i", 0.2542, 0.4037, 0.5975], ["C", "2i", 0.2509, 0.5327, 0.5128], ["C", "2i", 0.2703, 0.5172, 0.167], ["C", "2i", 0.2774, 0.4785, 0.4214], ["C", "2i", 0.3015, 0.1051, 0.2882], ["C", "2i", 0.3112, 0.3241, 0.0121], ["C", "2i", 0.3298, 0.0338, 0.1014], ["C", "2i", 0.4376, 0.1839, 0.063], ["H", "2i", -0.0053, 0.3382, 0.99], ["H", "2i", 0.0154, -0.0021, 0.0954], ["H", "2i", 0.0631, 1.0085, 0.645], ["H", "2i", 0.1024, 0.3071, 0.8212], ["H", "2i", 0.1417, 0.4295, 0.4126], ["H", "2i", 0.1786, 0.0439, 0.5265], ["H", "2i", 0.19, 0.5526, 0.2315], ["H", "2i", 0.2287, 0.1578, 0.349], ["H", "2i", 0.2267, 0.8166, 0.451], ["H", "2i", 0.2525, 0.6326, 0.1075], ["H", "2i", 0.2707, 0.1706, 0.7558], ["H", "2i", 0.2823, 0.2626, 0.5964], ["H", "2i", 0.2943, 0.9604, 0.3034], ["H", "2i", 0.309, 0.5921, 0.3622], ["H", "2i", 0.3247, 0.9857, 0.6199], ["H", "2i", 0.3494, 0.456, 0.9742], ["H", "2i", 0.3586, 0.3195, 0.8091], ["H", "2i", 0.385, 0.9063, 0.1442], ["H", "2i", 0.4007, 0.3708, 0.4181], ["H", "2i", 0.43, 0.4848, 0.1745], ["H", "2i", 0.4594, 0.1286, 0.2742], ["H", "2i", 0.4116, 0.8086, 0.9261], ["S", "2i", 0.1731, 0.6978, 0.794]], "relaxed_in": "r²SCAN+rVV10", "starting_structure": "a measured one from the Crystallography Open Database"}, "values": {"mean_charges_e": {"Ti": 1.85, "C": -0.14, "H": 0.04, "S": -0.47}, "charges_of_unlike_sites_e": {"C1": -0.17, "C2": -0.17, "C3": -0.19, "C4": -0.02, "C5": -0.01, "C6": 0.0, "C7": -0.05, "C8": -0.02, "C9": -0.04, "C10": 0.0, "C11": -0.51, "C12": -0.02, "C13": -0.5, "C14": -0.15, "C15": -0.14, "C16": -0.17, "H1": 0.08, "H2": 0.08, "H3": 0.03, "H4": 0.03, "H5": 0.04, "H6": 0.02, "H7": 0.01, "H8": 0.01, "H9": 0.04, "H10": 0.0, "H11": 0.02, "H12": 0.04, "H13": 0.0, "H14": 0.01, "H15": 0.03, "H16": 0.08, "H17": 0.03, "H18": 0.09, "H19": 0.04, "H20": 0.02, "H21": 0.02, "H22": 0.08}, "mean_basin_volumes_Å3": {"Ti": 9.2, "C": 10.8, "H": 6.9, "S": 28.5}}, "ground_state": {"method": "r²SCAN+rVV10", "program": "our DFT code", "energy_above_hull_meV_per_atom": 161, "magnetic_order": "none"}, "notes_on_the_results": {"notes": ["The basins leave out 2% of the cell, where the density is under 0.001 electrons per bohr³."]}, "run_times": {"this_property": ["Our DFT code, r²SCAN+rVV10 single point with Bader charges (80 atoms, 64 k-points): 44 s on 16 vCPUs (AMD EPYC)."]}}